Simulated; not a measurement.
{"formula": "ZrTi2Ge", "space_group": "Cmcm", "property": "electric field gradients and quadrupole couplings", "method": {"name": "r²SCAN", "program": "dft", "known_error": "In our tests on 74 crystals, none a known magnet or with a U, 83 quadrupole couplings lay typically 10% from the measured ones, but small ones can be far off, and in four salts with nearly degenerate d orbitals Fe's Mössbauer splittings were mostly 1.6 to 3 times too large."}, "notes": ["The gradients are for atoms at rest. Vzz is the tensor's principal value of largest size. A coupling is the size of eQVzz/h, for the isotope's tabulated quadrupole moment Q (Stone, IAEA, INDC(NDS)-0833, 2021). A site's number counts its element's sites in the structure's order.", "The gradients are those of the magnetic state, whose order, uneven filling of the orbitals or slight distortion can give a site a gradient or an asymmetry that the structure's symmetry forbids. Where it makes a site's atoms differ, the largest is given. An NQR line leaves out the hyperfine field of that order, which would split it."], "caution": "Some of these results are doubtful; see the notes after them.", "structure": {"cell": {"a": 3.853, "b": 19.504, "c": 3.843}, "sites": [["Zr", "4c", 0, 0.1962, 0.25], ["Ti", "4c", 0, 0.5566, 0.25], ["Ti", "4c", 0, 0.9419, 0.25], ["Ge", "4c", 0, 0.341, 0.25]], "relaxed_in": "r²SCAN", "starting_structure": "a calculated one from the Alexandria database"}, "values": {"sites": {"Zr": {"Vzz_1e21_V_per_m2": -4.82, "asymmetry": 0.05, "isotope": "91Zr", "quadrupole_coupling_size_MHz": 20.5, "highest_NQR_line_MHz": 6.15}, "Ti1": {"Vzz_1e21_V_per_m2": -3.2, "asymmetry": 0.02, "Vzz_axis": "along b", "isotope": "49Ti", "quadrupole_coupling_size_MHz": 19.1, "highest_NQR_line_MHz": 4.1}, "Ti2": {"Vzz_1e21_V_per_m2": -2.7, "asymmetry": 0.06, "Vzz_axis": "along b", "isotope": "49Ti", "quadrupole_coupling_size_MHz": 16.2, "highest_NQR_line_MHz": 3.46}, "Ge": {"Vzz_1e21_V_per_m2": -1.33, "asymmetry": 0.32, "isotope": "73Ge", "quadrupole_coupling_size_MHz": 6.32, "highest_NQR_line_MHz": 1.04}}}, "ground_state": {"method": "r²SCAN", "program": "dft", "energy_above_hull_meV_per_atom": 4, "magnetic_order": "antiferromagnetic"}, "notes_on_the_results": {"notes": ["At Zr and Ge, a coarser mesh of k-points may change the gradient by up to a quarter, or by 0.04 × 10²¹ V/m² where it is small.", "The remaining notes are on the crystal's structure and ground state.", "Only some starts reach its moments, and DFT often gives such a metal moments that the real one lacks, so this one's may not be real."]}, "run_times": {"this_property": ["r²SCAN single point with electric field gradients, 2 runs (16 atoms, spin-polarised): 36 s (324 k-points) and 1.8 min (676 k-points) on 16 vCPUs (AMD EPYC)."]}}